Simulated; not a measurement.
{"reaction": "HfCl4 + NH3 → HfCl3(NH2) + HCl", "what": "Exchange of Cl in hafnium tetrachloride with NH3, in the gas", "ligands": {"NH2": "amido"}, "about": "Each species is calculated as one uncharged molecule in vacuum, in its lowest form found, whatever its form in a real solid, liquid or vapour. Molecules are chosen to fill series, and some have never been made.", "series": ["Exchange of Cl in MCl4 with NH3, in the gas", "Exchange of X in HfX4 with NH3, in the gas", "Exchange of Cl in HfCl4 with a co-reactant, in the gas"], "method": {"program": "The DFT code, in Gaussian basis sets, with all electrons and scalar relativity (X2C).", "structures": "Shapes, conformers and spins were searched with the learned potential OrbMol-v2. The lowest few of each spin were then relaxed in PBE0-D3(BJ), which also gave the harmonic vibrations. That used x2c-TZVPPall on C and H, and the energies' basis on other atoms.", "energies": "Single points on those structures, each with a search for lower electronic states, in x2c-TZVPPall (quadruple zeta from K on) with added diffuse functions, and with no counterpoise correction. Open shells are unrestricted, and so is a singlet where that lowers it. Each species has the spin that is lowest in ωB97M-V, which is the main method. ωB97M(2) is a double hybrid.", "CCSD(T)": "On restricted Hartree–Fock orbitals, in x2c-TZVPPall, plus MP2's change on going to x2c-QZVPPall with added diffuse functions. Hf to Hg instead have cc-pwCVTZ-PP and cc-pwCVQZ-PP, with core potentials. The valence is correlated, with any shells just under it, and the rest is frozen. It isn't extrapolated to a complete basis.", "thermal_terms": "An ideal gas at 1 bar, of rigid rotors with PBE0-D3(BJ)'s unscaled harmonic vibrations. The entropy of modes under about 100 cm⁻¹ is damped by Grimme's formula. Only one conformer counts, so entropies and free energies of floppy molecules are rough. All the methods share these terms, and the spin–orbit shift.", "charges_and_bond_orders": "Intrinsic charges and spin populations come from the DFT code's own form of intrinsic atomic orbitals, and bond orders are Wiberg–Mayer indices in similar orbitals.", "spin_orbit_coupling": "Its shift is that of self-consistent two-component PBE0, in a triple-zeta basis with spin–orbit core potentials on heavy atoms. A light degenerate radical has its first-order lowering instead, and a free F, Cl or Br atom has its hydride's shift plus that lowering (an atom's from the DFT code's built-in PBE atom)."}, "check_against_measurements": "This reaction counts as unchecked, as the check had too few cases like it. On 30 measured exchange enthalpies (nearly all the mean, per ligand, of replacing all of a centre's halides, methyls or hydrides with HF or water), ωB97M-V is off by a mean of 5 kJ/mol (11%), and passes the marks that were set beforehand.", "check_of_the_search": "Of 139 random reactions that were searched again, with 2.5 times the effort and other random starts, 0 of 263 species and 2 of 32 saddles came out over 4 kJ/mol lower. The largest fall in a barrier was 41 kJ/mol (13%). The reaction enthalpies moved by a mean of 0.1 kJ/mol (0.04%). That leaves out 1 whose repeat hadn't ended.", "products_less_reactants": {"enthalpy_at_298_K_kJ_per_mol": {"ωB97M-V": 73.3, "PBE0-D3(BJ)": 76.3, "r²SCAN-D4": 77.0, "ωB97M(2)": 74.9, "CCSD(T)": 74.0}, "agreement": "The 5 values agree on its sign. They span 4 kJ/mol, or 5% of ωB97M-V's.", "its_parts_kJ_per_mol": {"ωB97M-V electronic energy": 84.3, "spin–orbit shift": -0.1, "PBE0-D3(BJ) zero-point energy": -12.2, "heating to 298 K": 1.3}, "PBE0-D3(BJ)_entropy_at_298_K_J_per_mol_K": 22, "ωB97M-V_Gibbs_energy_at_1_bar_kJ_per_mol": {"298 K": 67, "500 K": 62, "700 K": 56}, "D3(BJ)_dispersion's_part_of_PBE0's_value_kJ_per_mol": 0.4}, "barrier": {"path": "One step, in the reactant's spin, in which one molecule of the co-reactant binds to the centre, and passes a hydrogen to the leaving ligand's donor atom. No other mechanism was searched, and one may be faster. Any complex of the two reactants isn't calculated here. Where a Lewis acid meets a base such as NH3 or H2O, the barrier from their complex can be higher by 100 kJ/mol or more.", "search": "It's the lowest found in 16 tries with the learned potential OrbMol-v2, refined in PBE0-D3(BJ). It was followed downhill to both sides in PBE0-D3(BJ) too.", "check_against_measurements": "This kind of step is unchecked, as the check had no such case. A check on 9 measured activation energies (of β-hydride elimination from alkyls of B, Al and Ga, and of the decay of SiH4, Si2H6 and GeH4) missed its marks, as only 5 gave a saddle in PBE0. With ωB97M-V added for such saddles, 9 of the same cases give one, and ωB97M-V is off by a mean of 10 kJ/mol (6.3%), and most on Si2H6, whose saddle lies under its products. Its changes between like molecules are 83% off, and too few are clear for a verdict.", "notes": ["In enthalpy the saddle lies below the separate products, so parting those takes more than this barrier."], "from_the_separate_reactants_to_the_saddle_without_tunnelling": {"enthalpy_at_298_K_kJ_per_mol": {"ωB97M-V": 69.9, "PBE0-D3(BJ)": 64.3, "r²SCAN-D4": 63.6, "ωB97M(2)": 72.2, "CCSD(T)": 73.0}, "agreement": "The 5 values agree on its sign. They span 9 kJ/mol, or 13% of ωB97M-V's.", "its_parts_kJ_per_mol": {"ωB97M-V electronic energy": 80.4, "spin–orbit shift": 0.0, "PBE0-D3(BJ) zero-point energy": -6.7, "heating to 298 K": -3.8}, "PBE0-D3(BJ)_entropy_at_298_K_J_per_mol_K": -131, "ωB97M-V_Gibbs_energy_at_1_bar_kJ_per_mol": {"298 K": 109, "500 K": 136, "700 K": 163}, "D3(BJ)_dispersion's_part_of_PBE0's_value_kJ_per_mol": -9.6}, "saddle_in_PBE0-D3(BJ)": {"imaginary_wavenumber_cm⁻¹": 95, "breaking": [{"bond": "N–H", "length_Å": 1.686, "order": 0.18}, {"bond": "Hf–Cl", "length_Å": 3.184, "order": 0.14}], "forming": [{"bond": "Cl–H", "length_Å": 1.357, "order": 0.72}, {"bond": "Hf–N", "length_Å": 2.049, "order": 0.89}], "moving_hydrogen's_intrinsic_charge_e": 0.23, "centre's_intrinsic_charge_e": 1.31, "atoms_Å": "Hf 0.000 0.000 0.000; Cl 1.737 -2.488 -0.965; Cl 1.133 1.035 -1.733; Cl 1.081 -0.448 1.997; Cl -1.608 1.552 0.595; N -1.088 -1.608 -0.654; H 0.385 -2.376 -0.940; H -1.577 -1.603 -1.542; H -1.598 -2.209 -0.018"}}, "rates": {"method": "Transition-state theory for this one path, with no tunnelling or recrossing, for a free precursor molecule in 100 Pa of the co-reactant. It's capped where the step or its reverse would outrun the collisions of hard spheres 5 Å across. Where the two bind by over about 90 kJ/mol, most of the precursor can be held as their complex, and reacts more slowly than this. It's the forward rate alone, in the high-pressure limit, so a small molecule at a reactor's pressure can be far slower, and a surface far faster. The rates aren't checked against measurements, and an error of 10 kJ/mol changes one 8-fold at 300 °C. The methods share their entropies, whose error can be tenfold too, and isn't in the spread.", "200 °C": {"log10_of_the_rate_per_s": {"ωB97M-V": -4.6, "PBE0-D3(BJ)": -4.0, "r²SCAN-D4": -3.9, "ωB97M(2)": -4.9, "CCSD(T)": -5.0}, "spread_across_methods_in_powers_of_ten": 1.0, "in_ωB97M-V": {"set_by": "the saddle", "ΔH_kJ_per_mol": 71, "log10_of_the_prefactor_of_exp(−ΔH/RT)_per_s": 3.2}}, "300 °C": {"log10_of_the_rate_per_s": {"ωB97M-V": -3.2, "PBE0-D3(BJ)": -2.7, "r²SCAN-D4": -2.6, "ωB97M(2)": -3.4, "CCSD(T)": -3.5}, "spread_across_methods_in_powers_of_ten": 0.9, "in_ωB97M-V": {"set_by": "the saddle", "ΔH_kJ_per_mol": 72, "log10_of_the_prefactor_of_exp(−ΔH/RT)_per_s": 3.3}}, "400 °C": {"log10_of_the_rate_per_s": {"ωB97M-V": -2.2, "PBE0-D3(BJ)": -1.8, "r²SCAN-D4": -1.7, "ωB97M(2)": -2.4, "CCSD(T)": -2.4}, "spread_across_methods_in_powers_of_ten": 0.7, "in_ωB97M-V": {"set_by": "the saddle", "ΔH_kJ_per_mol": 73, "log10_of_the_prefactor_of_exp(−ΔH/RT)_per_s": 3.5}}}, "species": [{"species": "HfCl4", "name": "hafnium tetrachloride", "formula": "Cl4Hf", "spin": "singlet", "starts_relaxed": {"by the learned potential": 16, "by DFT, until clearly higher": 3}, "in_PBE0-D3(BJ)": {"bonds_to_the_centre": [{"ligand": "Cl", "count": 4, "distances_Å": {"Hf–Cl": 2.302}, "bond_order": 1.08, "relaxed_force_constant_N_per_m": 263, "ligand's_intrinsic_charge_e": -0.31}], "angles_degrees": {"Cl–Hf–Cl": [109, 110]}, "centre's_charge_e": {"intrinsic": 1.23, "Bader": 2.42}, "dipole_moment_D": 0.0, "highest_filled_level_eV": -9.7, "orbital_gap_eV": 7.6, "zero_point_energy_kJ_per_mol": 12.5, "entropy_at_298_K_J_per_mol_K": 368, "strongest_harmonic_infrared_bands_[cm⁻¹,km/mol]": [[103, 8], [397, 250]], "atoms_Å": "Hf 0.000 0.000 0.000; Cl 0.549 -2.233 0.125; Cl 0.094 0.694 -2.193; Cl 1.488 1.227 1.257; Cl -2.131 0.312 0.813"}}, {"species": "NH3", "name": "ammonia", "formula": "H3N", "smiles": "N", "spin": "singlet"}, {"species": "HfCl3(NH2)", "name": "amidotrichlorohafnium", "formula": "H2Cl3HfN", "spin": "singlet", "starts_relaxed": {"by the learned potential": 24, "by DFT, until clearly higher": 3}, "in_PBE0-D3(BJ)": {"bonds_to_the_centre": [{"ligand": "Cl", "count": 3, "distances_Å": {"Hf–Cl": 2.32}, "bond_order": 1.04, "relaxed_force_constant_N_per_m": 237, "ligand's_intrinsic_charge_e": -0.34}, {"ligand": "NH2", "count": 1, "distances_Å": {"Hf–N": 1.981}, "bond_order": 1.15, "relaxed_force_constant_N_per_m": 374, "ligand's_intrinsic_charge_e": -0.27}], "angles_degrees": {"Cl–Hf–Cl": [110, 114], "Cl–Hf–N": [107, 109]}, "centre's_charge_e": {"intrinsic": 1.31, "Bader": 2.45}, "dipole_moment_D": 2.62, "highest_filled_level_eV": -8.35, "orbital_gap_eV": 6.73, "zero_point_energy_kJ_per_mol": 72.9, "entropy_at_298_K_J_per_mol_K": 396, "strongest_harmonic_infrared_bands_[cm⁻¹,km/mol]": [[382, 136], [475, 179], [666, 92], [1534, 62], [3564, 83]], "atoms_Å": "Hf 0.000 0.000 0.000; Cl 0.417 -2.214 -0.552; Cl -0.818 1.278 -1.755; Cl 1.936 0.978 0.845; N -1.392 -0.008 1.410; H -1.541 -0.750 2.081; H -2.054 0.735 1.586"}}, {"species": "HCl", "name": "hydrogen chloride", "formula": "HCl", "smiles": "Cl", "spin": "singlet"}], "run_times": ["search over shapes, conformers and spins, with the learned potential OrbMol-v2, 4 runs (2 to 7 atoms): 9 to 22 s each on 4 vCPUs (AMD EPYC).", "PBE0-D3(BJ) relaxations and vibrations, in the DFT code, 4 runs (2 to 7 atoms): 4 to 438 s each on 4 vCPUs (AMD EPYC).", "single points in four functionals, with PBE0's charges and bond orders, in the DFT code, 4 runs (2 to 7 atoms): 8 to 83 s each on 4 vCPUs (AMD EPYC).", "PBE0 single points without and with spin–orbit coupling, in the DFT code, 5 runs (2 to 9 atoms): 3 to 9 s each on 4 vCPUs (AMD EPYC).", "CCSD(T) in a triple-zeta basis, and MP2 in a quadruple-zeta one, in the DFT code, 3 runs (5 to 9 atoms): 23 to 74 s each on 16 vCPUs (AMD EPYC).", "CCSD(T) in a triple-zeta basis, and MP2 in a quadruple-zeta one, in the DFT code, 2 runs (2 to 4 atoms): 3 s each on 4 vCPUs (AMD EPYC).", "search for the saddle point, with the learned potential OrbMol-v2 (9 atoms): 103 s on 4 vCPUs (AMD EPYC).", "PBE0-D3(BJ) saddle search and vibrations, in the DFT code (9 atoms): 375 s on 8 vCPUs (AMD EPYC).", "single points in four functionals, with PBE0's charges and bond orders, in the DFT code (9 atoms): 58 s on 8 vCPUs (AMD EPYC)."]}